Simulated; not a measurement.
{"material": "Ti on InAs(110)", "family": "semiconductors under one contact", "design": {"semiconductor": "InAs", "face": "(110)", "contact": "Ti"}, "name": "Ti on InAs(110)", "semiconductor": "InAs", "semiconductor_face": "(110)", "contact": "Ti", "contact_structure": "hcp", "contact_space_group": "P6_3/mmc", "spin": "none, so any magnetic order is left out", "terminating_element": null, "segregated_element": null, "method": "Periodic cells of alternating semiconductor and contact, each with two interfaces and its own orientation of the contact, which takes the strain. The learned potential PET-MAD chose each cell's endings and arrangement. Our DFT code then relaxed all but the semiconductor's middle in r²SCAN (PAW, 480 eV). A barrier joins r²SCAN's Fermi level to the bulk's HSE06 band edges through the electrostatic potential in that middle, with spin–orbit coupling in the valence edge. It and the interface energy are means of the cell's two interfaces. The interface energy is against the bulk semiconductor and the strained contact, whose strain energy is the learned potential's, at the chemical potentials given, and against the pure element for any added atoms. A relaxation has settled once its forces are under 0.12 eV/Å and the next step promises under 0.03 eV, or once they are under 0.35 eV/Å and two steps have gained under 0.03 eV.", "check_against_measurements": {"summary": "The calculated electron barriers were compared with 84 published values, for cleanly laid metals and a few silicides on 16 semiconductors, and their difference between two semiconductors under one contact was 0.42 eV off (root mean square), or 0.38 eV without two partly finished cases. Diamond, SiC, GaN and ZnO were then set aside, as their barriers had been 0.6 to 1.2 eV off in separate checks of changing the contact, and on the other eleven it was 0.30 eV off, against 0.58 eV for predicting none, with barriers that were 0.16 eV too low on average, and nearly 0.4 eV on ZnS, ZnTe and CdTe. The difference between two contacts on one III–V crystal was worse than predicting none, and so was that between two nitrides or other such compounds on Si or Ge. On Ge, counting a later comparison, six of the seven contacts that were calculated under 0.35 eV measure 0.49 to 0.60. The ordered alloys, InAs, GaSb, AlSb, AlP, BP, BAs, BeTe, CdSe, the polar faces of CdS, compound contacts on any of these but Si and Ge, hole barriers, interface energies and the effect of changing the face are unchecked.", "properties": {"electron barrier": {"bar": "missed, with an error in a change of 0.42 eV, against a bar of 0.40 and 1.50 for predicting no change, once two partly finished cases are counted", "least_change_taken_as_resolved": "0.45 eV"}}, "failed": {"a barrier's change between two contacts on one III–V crystal": "an error in a change of 0.22 eV, against a bar of 0.40 and 0.17 for predicting no change", "a barrier's change between two nitrides or other such compounds on Si or Ge": "an error in a change of 0.36 eV, against a bar of 0.40 and 0.26 for predicting no change"}}, "notes": ["arsenic's chemical potential is against its layers as r²SCAN relaxed them, which lie much further apart than in grey arsenic", "every interface is clean and at 0 K; the search lets the outer 3 to 4 Å of each crystal mix, which for a reactive metal can take up most or all of the contact, as that may be only 11 Å thick", "the search is short and can miss the lowest arrangement, and the barriers have no image lowering or band bending", "VASP supplied the band edges' small steps from the k-mesh to the true extrema, and the spin–orbit shift", "the k-mesh is shifted to leave out the zone's centre, so states at a band's very edge aren't sampled; a negative barrier means that the Fermi level lies in the band, and its size is rough"], "caution": "Some of these results are doubtful; see the notes after them.", "electron_barrier_eV": -0.48, "hole_barrier_eV": 0.73, "hse06_band_gap_eV": 0.25, "interface_energy_J_per_m2": -1.57, "values_are": "means over the cells", "cells_without_a_result": 0, "barrier_standard_error_eV": 0.17, "barrier_standard_error_is": "from the difference between a cell's two interfaces", "chemical_potentials_against_the_elements_eV": {"In": -0.39, "As": -0.39, "Ti": 0.0}, "cells": [{"contact_face": "(10-10)", "contact_strains_percent": [4.1, -6.9], "area_angstrom2": 52.8, "formula": "As27In22Ti46", "electron_barrier_eV": -0.61, "hole_barrier_eV": 0.86, "interface_energy_J_per_m2": -1.68, "rough_electron_barriers_at_the_semiconductors_upper_and_lower_faces_from_the_field_in_its_middle_eV": [-0.28, -0.95], "k_mesh": [4, 4, 1], "largest_force_eV_per_angstrom": 0.078, "relaxation_settled": true, "thickest_mixed_layer_angstrom": 4.5, "contact_atoms": 46, "contact_atoms_over_3.6_angstrom_from_the_semiconductors": 16, "structure_from_the_learned_potential": {"lattice_angstrom": [[4.319, 6.108, 0.0], [-4.319, 6.108, 0.0], [-0.244, 6.031, 39.146]], "species": ["Ti", "Ti", "Ti", "Ti", "As", "As", "Ti", "As", "Ti", "Ti", "Ti", "Ti", "Ti", "Ti", "In", "Ti", "In", "As", "As", "Ti", "As", "As", "In", "In", "In", "In", "As", "As", "In", "As", "In", "As", "In", "As", "In", "As", "In", "As", "In", "As", "In", "As", "In", "As", "In", "As", "In", "As", "In", "As", "In", "As", "As", "As", "In", "In", "In", "In", "Ti", "Ti", "As", "As", "Ti", "Ti", "As", "Ti", "Ti", "Ti", "Ti", "Ti", "As", "Ti", "Ti", "Ti", "Ti", "Ti", "Ti", "Ti", "Ti", "Ti", "Ti", "Ti", "Ti", "Ti", "Ti", "Ti", "Ti", "Ti", "Ti", "Ti", "Ti", "Ti", "Ti", "Ti", "Ti"], "cartesian_positions_angstrom": [[2.437, 5.479, -16.775], [-2.404, 5.474, -16.862], [1.836, 8.556, -16.712], [-1.84, 8.554, -16.776], [-0.0, 6.41, -16.493], [0.046, 1.182, -15.941], [-0.014, 3.864, -15.798], [-0.032, 8.786, -14.801], [0.032, 11.298, -14.492], [1.692, 6.844, -14.408], [-1.768, 6.759, -14.362], [-2.082, 3.801, -14.082], [2.045, 3.704, -14.07], [-0.043, 1.85, -13.472], [-0.013, 5.127, -12.702], [-0.049, 9.125, -12.311], [2.914, 5.66, -12.116], [2.267, 8.303, -12.003], [-2.33, 8.05, -12.043], [-2.875, 5.553, -12.016], [-0.003, 4.771, -9.859], [0.057, 10.742, -9.902], [-2.242, 9.245, -9.608], [2.313, 9.237, -9.488], [0.014, 12.187, -7.56], [-0.015, 6.077, -7.564], [-2.155, 7.623, -7.57], [2.16, 7.568, -7.529], [-2.16, 9.162, -5.399], [0.0, 10.689, -5.399], [-2.16, 3.054, -5.399], [0.0, 4.581, -5.399], [-4.319, 6.108, -3.239], [-2.16, 7.635, -3.239], [0.0, 6.108, -3.239], [2.16, 7.635, -3.239], [2.16, 3.054, -1.08], [0.0, 10.689, -1.08], [-2.16, 3.054, -1.08], [0.0, 4.581, -1.08], [-4.319, 6.108, 1.08], [-2.16, 7.635, 1.08], [0.0, 6.108, 1.08], [2.16, 7.635, 1.08], [-2.16, 9.162, 3.239], [0.0, 10.689, 3.239], [-2.16, 3.054, 3.239], [0.0, 4.581, 3.239], [-4.319, 6.108, 5.399], [-2.16, 7.635, 5.399], [0.0, 6.108, 5.399], [2.16, 7.635, 5.399], [0.282, 10.578, 7.503], [-0.525, 5.051, 7.795], [-1.829, 8.724, 7.811], [2.396, 8.542, 7.825], [-4.219, 6.641, 9.129], [1.728, 5.06, 9.304], [-2.314, 4.554, 9.691], [-0.588, 6.77, 9.728], [0.206, 9.065, 10.62], [-0.502, 3.142, 10.868], [-2.355, 8.649, 10.695], [2.131, 7.372, 10.872], [-2.209, 6.224, 11.792], [-0.378, 11.26, 11.821], [0.292, 5.226, 11.967], [-2.353, 3.577, 12.607], [-0.403, 7.912, 12.85], [0.245, 1.818, 12.997], [2.123, 3.792, 13.102], [2.201, 6.55, 13.577], [-2.1, 5.835, 14.438], [-0.146, 10.27, 14.683], [2.654, 8.971, 15.054], [-2.362, 8.478, 15.291], [0.37, 4.64, 14.893], [0.233, 7.507, 15.437], [-0.168, 0.658, 15.612], [-2.676, 4.463, 16.92], [-2.679, 7.3, 17.627], [2.22, 4.541, 16.928], [2.165, 7.391, 17.399], [-0.3, 5.802, 17.474], [-0.261, 8.652, 17.93], [-0.278, 11.648, 18.35], [-0.121, 3.13, 17.803], [-2.122, 5.845, 19.585], [-2.274, 9.27, 19.774], [1.619, 5.898, 19.542], [1.898, 9.093, 19.591], [-0.238, 7.566, 20.684], [-0.059, 10.545, 20.796], [-0.169, 1.34, 20.256], [-0.243, 4.101, 20.669]]}, "structure_relaxed_in_r2scan": {"lattice_angstrom": [[4.319, 6.108, 0.0], [-4.319, 6.108, 0.0], [-0.386, 5.693, 39.14]], "species": ["Ti", "Ti", "Ti", "Ti", "As", "As", "Ti", "As", "Ti", "Ti", "Ti", "Ti", "Ti", "Ti", "In", "Ti", "In", "As", "As", "Ti", "As", "As", "In", "In", "In", "In", "As", "As", "In", "As", "In", "As", "In", "As", "In", "As", "In", "As", "In", "As", "In", "As", "In", "As", "In", "As", "In", "As", "In", "As", "In", "As", "As", "As", "In", "In", "In", "In", "Ti", "Ti", "As", "As", "Ti", "Ti", "As", "Ti", "Ti", "Ti", "Ti", "Ti", "As", "Ti", "Ti", "Ti", "Ti", "Ti", "Ti", "Ti", "Ti", "Ti", "Ti", "Ti", "Ti", "Ti", "Ti", "Ti", "Ti", "Ti", "Ti", "Ti", "Ti", "Ti", "Ti", "Ti", "Ti"], "cartesian_positions_angstrom": [[2.639, 5.925, -16.678], [-2.167, 5.67, -16.928], [1.924, 8.789, -16.646], [-1.594, 8.933, -16.86], [0.148, 6.702, -16.53], [0.653, 1.535, -15.933], [0.057, 4.189, -15.889], [-0.051, 8.945, -14.742], [0.129, 11.414, -14.678], [1.43, 6.936, -14.205], [-1.616, 6.816, -14.325], [-2.028, 3.869, -14.096], [1.886, 3.567, -14.149], [-0.306, 1.783, -13.643], [-0.044, 5.098, -12.574], [-0.246, 9.049, -12.258], [2.926, 5.561, -12.33], [2.13, 8.387, -12.022], [-2.587, 7.98, -12.129], [-2.918, 5.46, -12.004], [-0.008, 4.706, -9.817], [0.045, 10.768, -9.884], [-2.215, 9.197, -9.705], [2.253, 9.216, -9.498], [-0.006, 12.188, -7.577], [-0.044, 6.084, -7.576], [-2.179, 7.639, -7.578], [2.138, 7.57, -7.5], [-2.16, 9.162, -5.399], [0.0, 10.689, -5.399], [-2.16, 3.054, -5.399], [0.0, 4.581, -5.399], [-4.319, 6.108, -3.239], [-2.16, 7.635, -3.239], [0.0, 6.108, -3.239], [2.16, 7.635, -3.239], [2.16, 3.054, -1.08], [0.0, 10.689, -1.08], [-2.16, 3.054, -1.08], [0.0, 4.581, -1.08], [-4.319, 6.108, 1.08], [-2.16, 7.635, 1.08], [0.0, 6.108, 1.08], [2.16, 7.635, 1.08], [-2.16, 9.162, 3.239], [0.0, 10.689, 3.239], [-2.16, 3.054, 3.239], [0.0, 4.581, 3.239], [-4.319, 6.108, 5.399], [-2.16, 7.635, 5.399], [0.0, 6.108, 5.399], [2.16, 7.635, 5.399], [0.241, 10.54, 7.464], [-0.54, 5.108, 7.813], [-1.842, 8.733, 7.84], [2.382, 8.598, 7.832], [-4.234, 6.649, 9.12], [1.723, 5.055, 9.344], [-2.37, 4.551, 9.715], [-0.618, 6.795, 9.729], [0.144, 9.092, 10.65], [-0.563, 3.16, 10.87], [-2.436, 8.629, 10.678], [2.057, 7.366, 10.918], [-2.236, 6.24, 11.81], [-0.427, 11.298, 11.842], [0.251, 5.248, 11.986], [-2.416, 3.622, 12.63], [-0.479, 7.944, 12.877], [0.165, 1.828, 13.037], [2.062, 3.793, 13.084], [2.142, 6.581, 13.618], [-2.142, 5.892, 14.457], [-0.185, 10.365, 14.65], [2.62, 9.02, 15.093], [-2.382, 8.499, 15.282], [0.345, 4.671, 14.91], [0.212, 7.554, 15.451], [-0.194, 0.73, 15.634], [-2.791, 4.566, 16.894], [-2.678, 7.304, 17.626], [2.208, 4.604, 16.888], [2.169, 7.465, 17.442], [-0.334, 5.812, 17.456], [-0.3, 8.692, 17.911], [-0.31, 11.696, 18.404], [-0.052, 3.148, 17.79], [-2.075, 5.984, 19.638], [-2.229, 9.287, 19.87], [1.6, 5.865, 19.498], [1.978, 9.244, 19.424], [-0.095, 7.635, 20.666], [0.14, 10.513, 20.774], [-0.232, 1.388, 20.223], [-0.228, 4.178, 20.659]]}}, {"contact_face": "(10-10)", "contact_strains_percent": [4.1, -6.9], "area_angstrom2": 79.1, "formula": "As42In35Ti67", "electron_barrier_eV": -0.35, "hole_barrier_eV": 0.6, "interface_energy_J_per_m2": -1.46, "k_mesh": [4, 4, 1], "largest_force_eV_per_angstrom": 0.049, "relaxation_settled": true, "thickest_mixed_layer_angstrom": 4.1, "contact_atoms": 67, "contact_atoms_over_3.6_angstrom_from_the_semiconductors": 26, "structure_from_the_learned_potential": {"lattice_angstrom": [[4.319, 6.108, 0.0], [-8.638, 6.108, 0.0], [-3.388, 3.071, 40.425]], "species": ["Ti", "Ti", "Ti", "Ti", "Ti", "Ti", "Ti", "Ti", "Ti", "Ti", "Ti", "As", "As", "As", "As", "As", "Ti", "Ti", "Ti", "Ti", "Ti", "Ti", "Ti", "As", "As", "As", "In", "In", "In", "In", "In", "In", "In", "As", "As", "As", "In", "As", "In", "As", "In", "As", "In", "As", "In", "As", "In", "As", "In", "As", "In", "As", "In", "As", "In", "As", "In", "As", "In", "As", "In", "As", "In", "As", "In", "As", "In", "As", "In", "As", "In", "As", "As", "As", "In", "In", "As", "In", "In", "In", "As", "As", "In", "In", "In", "In", "As", "Ti", "In", "As", "Ti", "As", "As", "Ti", "Ti", "Ti", "Ti", "As", "Ti", "Ti", "Ti", "As", "Ti", "Ti", "Ti", "Ti", "As", "As", "Ti", "Ti", "Ti", "Ti", "Ti", "Ti", "Ti", "Ti", "Ti", "Ti", "Ti", "Ti", "Ti", "Ti", "Ti", "Ti", "Ti", "Ti", "Ti", "Ti", "Ti", "Ti", "Ti", "Ti", "Ti", "Ti", "Ti", "Ti", "Ti", "Ti", "Ti", "Ti", "Ti", "Ti", "Ti", "Ti"], "cartesian_positions_angstrom": [[-2.714, 11.097, -15.278], [0.867, 7.737, -15.275], [-4.589, 6.419, -14.861], [-0.922, 2.546, -14.625], [-1.818, 7.432, -14.776], [-5.463, 11.196, -14.695], [0.467, 4.865, -14.889], [-6.626, 8.709, -14.256], [-2.349, 4.796, -14.576], [-3.814, 9.012, -14.013], [-0.728, 9.826, -13.905], [-8.178, 6.737, -13.728], [-2.892, 2.843, -12.939], [-5.238, 7.45, -12.413], [1.647, 4.705, -12.523], [-2.092, 8.513, -12.219], [-0.072, 6.825, -12.508], [-6.594, 5.219, -12.145], [-0.785, 4.024, -12.279], [-3.26, 5.938, -12.11], [2.829, 7.014, -12.029], [-4.815, 9.867, -11.564], [-7.554, 8.174, -11.642], [-4.067, 12.126, -10.408], [-1.324, 5.696, -10.49], [-4.718, 4.672, -10.014], [0.753, 8.31, -10.094], [-2.776, 9.309, -9.541], [-0.436, 3.256, -9.47], [-6.006, 9.017, -9.228], [-4.357, 12.206, -7.62], [-4.202, 5.947, -7.658], [-0.002, 5.899, -7.729], [2.184, 7.785, -7.73], [-2.109, 7.625, -7.569], [-6.382, 7.404, -7.285], [-2.16, 9.162, -5.399], [-4.319, 4.581, -5.399], [-6.478, 9.162, -5.399], [-4.319, 10.689, -5.399], [-2.16, 3.054, -5.399], [0.0, 4.581, -5.399], [-4.319, 6.108, -3.239], [-2.16, 7.635, -3.239], [-8.638, 6.108, -3.239], [-6.478, 7.635, -3.239], [0.0, 6.108, -3.239], [-2.16, 1.527, -3.239], [-2.16, 9.162, -1.08], [-4.319, 4.581, -1.08], [-6.478, 9.162, -1.08], [-4.319, 10.689, -1.08], [-2.16, 3.054, -1.08], [0.0, 4.581, -1.08], [-4.319, 6.108, 1.08], [-2.16, 7.635, 1.08], [-8.638, 6.108, 1.08], [-6.478, 7.635, 1.08], [0.0, 6.108, 1.08], [-2.16, 1.527, 1.08], [-2.16, 9.162, 3.239], [-4.319, 4.581, 3.239], [-6.478, 9.162, 3.239], [-4.319, 10.689, 3.239], [-2.16, 3.054, 3.239], [0.0, 4.581, 3.239], [-4.319, 6.108, 5.399], [-2.16, 7.635, 5.399], [-8.638, 6.108, 5.399], [-6.478, 7.635, 5.399], [0.0, 6.108, 5.399], [-2.16, 1.527, 5.399], [-4.181, 4.522, 7.541], [-4.301, 10.801, 7.641], [-2.083, 9.229, 7.436], [-6.46, 9.284, 7.496], [-0.013, 4.685, 7.688], [-1.995, 2.899, 7.656], [3.681, 6.872, 9.233], [-4.627, 6.051, 9.68], [-6.715, 7.808, 9.736], [-2.326, 7.62, 9.651], [-0.564, 5.432, 10.225], [-2.626, 10.292, 10.397], [1.573, 3.631, 11.566], [-3.263, 4.742, 11.777], [-4.938, 11.408, 11.569], [-1.962, 7.496, 12.176], [-7.19, 6.846, 12.582], [-5.741, 3.691, 12.906], [-0.773, 4.506, 13.052], [-4.12, 7.609, 13.543], [-1.089, 2.057, 13.692], [2.057, 5.824, 13.503], [-3.869, 10.165, 13.732], [-3.459, 2.977, 13.957], [-7.416, 9.034, 14.508], [-0.293, 6.797, 14.01], [-5.563, 5.501, 14.582], [-2.656, 5.795, 14.615], [-1.856, 8.569, 15.228], [-5.668, 10.63, 15.551], [-1.523, 3.63, 15.835], [-0.781, 0.912, 15.96], [-4.472, 8.177, 16.008], [0.482, 5.303, 15.938], [-6.874, 6.976, 16.146], [-4.117, 4.072, 16.212], [-3.426, 10.684, 16.904], [0.896, 7.76, 17.117], [-2.364, 6.229, 17.277], [-6.869, 9.19, 17.437], [-5.197, 5.927, 17.839], [-0.919, 2.768, 18.176], [2.621, 5.658, 18.128], [-5.867, 2.754, 18.072], [-3.34, 3.927, 18.727], [-0.086, 5.504, 18.704], [-7.829, 6.853, 18.638], [-4.335, 8.616, 18.69], [-2.465, 1.672, 19.977], [-6.693, 4.715, 19.802], [-0.831, 7.603, 20.545], [0.95, 3.256, 20.054], [-5.2, 10.59, 20.53], [-3.321, 6.332, 19.934], [-4.31, 4.146, 21.277], [-8.699, 7.156, 21.255], [-3.312, 8.633, 21.184], [-1.574, 4.408, 20.82], [0.957, 5.606, 21.328], [-5.879, 7.383, 20.714], [1.134, 8.063, 22.657], [-3.238, 11.076, 22.428], [-2.321, 6.572, 22.834], [-0.689, 3.218, 23.01], [-6.668, 9.5, 22.708], [-5.099, 6.128, 23.12], [-1.384, 9.166, 23.287], [2.934, 5.957, 23.345], [-4.299, 8.812, 23.586], [-3.037, 4.231, 23.994], [0.185, 5.837, 23.957], [-7.601, 7.241, 23.888]]}, "structure_relaxed_in_r2scan": {"lattice_angstrom": [[4.319, 6.108, 0.0], [-8.638, 6.108, 0.0], [-3.397, 3.13, 40.446]], "species": ["Ti", "Ti", "Ti", "Ti", "Ti", "Ti", "Ti", "Ti", "Ti", "Ti", "Ti", "As", "As", "As", "As", "As", "Ti", "Ti", "Ti", "Ti", "Ti", "Ti", "Ti", "As", "As", "As", "In", "In", "In", "In", "In", "In", "In", "As", "As", "As", "In", "As", "In", "As", "In", "As", "In", "As", "In", "As", "In", "As", "In", "As", "In", "As", "In", "As", "In", "As", "In", "As", "In", "As", "In", "As", "In", "As", "In", "As", "In", "As", "In", "As", "In", "As", "As", "As", "In", "In", "As", "In", "In", "In", "As", "As", "In", "In", "In", "In", "As", "Ti", "In", "As", "Ti", "As", "As", "Ti", "Ti", "Ti", "Ti", "As", "Ti", "Ti", "Ti", "As", "Ti", "Ti", "Ti", "Ti", "As", "As", "Ti", "Ti", "Ti", "Ti", "Ti", "Ti", "Ti", "Ti", "Ti", "Ti", "Ti", "Ti", "Ti", "Ti", "Ti", "Ti", "Ti", "Ti", "Ti", "Ti", "Ti", "Ti", "Ti", "Ti", "Ti", "Ti", "Ti", "Ti", "Ti", "Ti", "Ti", "Ti", "Ti", "Ti", "Ti", "Ti"], "cartesian_positions_angstrom": [[-2.754, 11.045, -15.299], [0.847, 7.713, -15.28], [-4.636, 6.329, -14.78], [-0.937, 2.502, -14.621], [-1.844, 7.412, -14.804], [-5.492, 11.136, -14.723], [0.489, 4.764, -14.983], [-6.669, 8.676, -14.241], [-2.385, 4.776, -14.545], [-3.882, 8.938, -14.063], [-0.731, 9.801, -13.911], [-8.185, 6.648, -13.717], [-2.916, 2.795, -12.932], [-5.295, 7.471, -12.371], [1.598, 4.722, -12.538], [-2.153, 8.536, -12.235], [-0.116, 6.807, -12.5], [-6.546, 5.217, -12.058], [-0.83, 3.997, -12.306], [-3.279, 6.022, -12.111], [2.818, 6.98, -12.055], [-4.809, 9.866, -11.584], [-7.606, 8.166, -11.646], [-4.085, 12.12, -10.384], [-1.363, 5.635, -10.498], [-4.696, 4.693, -10.032], [0.69, 8.278, -10.083], [-2.811, 9.276, -9.531], [-0.416, 3.248, -9.472], [-6.033, 9.067, -9.258], [-4.322, 12.254, -7.633], [-4.173, 5.963, -7.679], [0.092, 5.83, -7.796], [2.226, 7.846, -7.734], [-2.043, 7.614, -7.572], [-6.348, 7.425, -7.297], [-2.16, 9.162, -5.399], [-4.319, 4.581, -5.399], [-6.478, 9.162, -5.399], [-4.319, 10.689, -5.399], [-2.16, 3.054, -5.399], [0.0, 4.581, -5.399], [-4.319, 6.108, -3.239], [-2.16, 7.635, -3.239], [-8.638, 6.108, -3.239], [-6.478, 7.635, -3.239], [0.0, 6.108, -3.239], [-2.16, 1.527, -3.239], [-2.16, 9.162, -1.08], [-4.319, 4.581, -1.08], [-6.478, 9.162, -1.08], [-4.319, 10.689, -1.08], [-2.16, 3.054, -1.08], [0.0, 4.581, -1.08], [-4.319, 6.108, 1.08], [-2.16, 7.635, 1.08], [-8.638, 6.108, 1.08], [-6.478, 7.635, 1.08], [0.0, 6.108, 1.08], [-2.16, 1.527, 1.08], [-2.16, 9.162, 3.239], [-4.319, 4.581, 3.239], [-6.478, 9.162, 3.239], [-4.319, 10.689, 3.239], [-2.16, 3.054, 3.239], [0.0, 4.581, 3.239], [-4.319, 6.108, 5.399], [-2.16, 7.635, 5.399], [-8.638, 6.108, 5.399], [-6.478, 7.635, 5.399], [0.0, 6.108, 5.399], [-2.16, 1.527, 5.399], [-4.154, 4.562, 7.569], [-4.284, 10.817, 7.606], [-2.068, 9.269, 7.436], [-6.453, 9.308, 7.489], [-0.01, 4.698, 7.672], [-1.989, 2.878, 7.686], [3.764, 6.884, 9.247], [-4.521, 6.144, 9.716], [-6.639, 7.847, 9.671], [-2.175, 7.665, 9.623], [-0.583, 5.33, 10.229], [-2.572, 10.35, 10.392], [1.582, 3.454, 11.649], [-3.351, 4.829, 11.881], [-4.98, 11.376, 11.532], [-1.977, 7.511, 12.167], [-7.374, 6.704, 12.844], [-5.806, 3.696, 12.932], [-0.764, 4.448, 13.031], [-4.077, 7.545, 13.588], [-1.136, 2.048, 13.725], [2.073, 5.77, 13.488], [-3.973, 10.098, 13.749], [-3.499, 2.968, 13.975], [-7.435, 9.001, 14.557], [-0.27, 6.77, 13.93], [-5.504, 5.484, 14.643], [-2.607, 5.719, 14.639], [-1.865, 8.478, 15.198], [-5.696, 10.606, 15.604], [-1.534, 3.609, 15.869], [-0.773, 0.9, 15.966], [-4.488, 8.184, 16.028], [0.466, 5.317, 15.935], [-6.864, 6.925, 16.201], [-4.159, 4.007, 16.263], [-3.405, 10.636, 16.945], [0.926, 7.713, 17.213], [-2.377, 6.144, 17.279], [-6.879, 9.157, 17.48], [-5.195, 5.928, 17.916], [-0.912, 2.731, 18.188], [2.592, 5.667, 18.124], [-5.889, 2.676, 18.097], [-3.362, 3.894, 18.754], [-0.098, 5.471, 18.728], [-7.822, 6.796, 18.681], [-4.361, 8.612, 18.718], [-2.457, 1.657, 20.01], [-6.677, 4.674, 19.836], [-0.834, 7.6, 20.584], [0.953, 3.217, 20.072], [-5.209, 10.581, 20.534], [-3.308, 6.32, 19.952], [-4.277, 4.135, 21.304], [-8.685, 7.139, 21.31], [-3.343, 8.626, 21.216], [-1.562, 4.384, 20.819], [0.948, 5.602, 21.348], [-5.881, 7.337, 20.71], [1.106, 8.08, 22.677], [-3.278, 11.066, 22.466], [-2.326, 6.579, 22.797], [-0.677, 3.205, 23.041], [-6.669, 9.487, 22.696], [-5.094, 6.107, 23.132], [-1.406, 9.208, 23.28], [2.889, 5.965, 23.354], [-4.335, 8.82, 23.651], [-3.014, 4.281, 24.016], [0.12, 5.854, 23.96], [-7.619, 7.256, 23.932]]}}], "notes_on_the_results": {"notes": ["in cells 1 and 2 the two interfaces together are rich in the semiconductor's anions, as the search could choose among a face's endings and add atoms; a real contact with fewer to draw on could have another barrier", "the chemical potentials given are in the middle of the range that the two crystals allow; the search could add or remove atoms at those, as if from a reservoir, and the interface energy includes what that gained; had the two crystals been their only source, with pure elements left over, the same cells would give about −1.3 J/m², or less if those elements reacted in turn", "at electron barriers under 0.11 eV the Fermi level is inside r²SCAN's own conduction band, whose electrons may hold the barrier up", "in all of its cells the two crystals have mixed, so the interface isn't abrupt: the barrier there is that of the mixed layer found, and not of the contact's own crystal and face, and the interface energy includes the heat of that reaction, as far as this thin cell and short search let it go"]}, "run_times": ["structure search with the learned potential PET-MAD, 5 runs (95 to 205 atoms): 489 to 1,302 s each on 16 vCPUs (AMD EPYC, Intel Xeon).", "r²SCAN relaxation in our DFT code, 2 runs (95 to 144 atoms): 163 to 275 s each on 16 vCPUs (AMD EPYC).", "r²SCAN single point in our DFT code (95 atoms): 391 s on 16 vCPUs (AMD EPYC).", "r²SCAN single point in our DFT code (144 atoms): 289 s on 60 vCPUs (AMD EPYC)."]}